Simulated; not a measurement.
{"formula": "Na2Ag2CuCl6", "space_group": "C2/m", "property": "refractive index and optical absorption", "method": {"name": "r²SCAN by independent particles, moved to HSE06's gap, without excitons, local fields, phonons or spin–orbit coupling", "program": "dft", "known_error": "We have no test on magnets, and in our tests on 54 other crystals with direct gaps over 1.2 eV, it missed the refractive index measured below the gap by 3% on average."}, "notes": ["The onsets share the error of HSE06's gap. In our tests on 44 magnetic insulators of 3d metals, HSE06 missed the measured gap, mostly an edge of absorption, by 0.7 eV on average, and was usually too wide.", "The remaining notes are on the crystal's structure and ground state.", "r²SCAN binds monovalent Cu in halides too weakly against divalent Cu and the metal, by 0.3 to 0.5 eV for each Cu atom in our tests against measurement. So it makes the real CuCl, CuBr and CuI unstable, and halides with less Cu too stable.", "r²SCAN can choose the wrong magnetic order, or give one to a crystal that really has none."], "caution": "Some of these results are doubtful; see the notes after them.", "structure": {"cell": {"a": 6.742, "b": 11.632, "c": 6.571, "beta": 108.09}, "sites": [["Na", "4g", 0, 0.3341, 0], ["Ag", "4h", 0, 0.1816, 0.5], ["Cu", "2a", 0, 0, 0], ["Cl", "4i", 0.2095, 0, 0.7907], ["Cl", "8j", 0.23, 0.1591, 0.2449]], "relaxed_in": "r²SCAN", "starting_structure": "a calculated one from the Alexandria database"}, "values": {"refractive_index_at_long_wavelengths": 2.09, "electronic_permittivity": 4.35, "refractive_index_at_589_nm": 2.31, "refractive_index_at_589_nm_by_polarisation": {"perpendicular to the ab plane": 2.17, "along b": 2.51, "along a": 2.4}, "birefringence_at_long_wavelengths": 0.292, "birefringence_at_589_nm": 0.342, "abbe_number": null, "onset_of_direct_absorption_at_1_per_μm_eV": 1.74, "onset_above_band_gap_eV": 0.04, "onset_of_direct_absorption_at_10_per_μm_eV": 1.81, "direct_absorption_at_589_nm_per_μm": 32, "efficiency_of_an_ideal_solar_cell_0.5_μm_thick_by_direct_absorption_percent": 27.3}, "ground_state": {"method": "r²SCAN", "program": "dft", "energy_above_hull_meV_per_atom": 32, "magnetic_order": "antiferromagnetic"}, "notes_on_the_results": {"notes": ["Every transition is moved up by 1.32 eV, which makes the least direct gap 1.73 eV, as in HSE06. The band gap in HSE06 is 1.70 eV, and without phonons nothing is absorbed between the two.", "The transition across r²SCAN's least direct gap is forbidden or nearly so: its Kane energy 2|p|²/m is under 0.01 eV. No transition at that point up to 3.0 eV higher has a mean Kane energy of 1 eV. But absorption is strong just above that gap, so the transition across the least direct gap doesn't describe the edge.", "The polarisations' onsets lie close together: their spread, from where one reaches 1 per μm to where all do, is 0.07 eV.", "Up to 9 eV, the mean ε₂, smoothed by 0.1 eV, has peaks of 5.8 at 2.1 eV, 0.36 at 3.3 eV and 0.78 at 4.3 eV.", "Light of 589 nm lies above the direct gap, so the index there is the real part of a complex one, which we haven't tested and which can change fast with the wavelength. The mean index doesn't rise from 656 nm to 486, where it is 2.42 and 0.87, so it has no Abbe number.", "Sunlight (AM1.5G) offers 22.3 mA/cm² above the band gap of 1.70 eV, of which a film 500 nm thick on a mirror, with no reflection at its front, absorbs 21.1. With only the radiative loss of a perfect absorber with that gap, a film's efficiency would be 27.3%. That is as uncertain as the absorption near the edge.", "The shift exceeds the gap that it corrects, so the strength of the absorption near the edge is uncertain. Where that absorption is strong, the index is uncertain too, even at long wavelengths. In a magnet one shift for all transitions is crude, and those within an ion's own shell, which colour many such crystals, are missing.", "The remaining notes are on the crystal's structure and ground state.", "Without a U, the gap in r²SCAN of a compound with moments on an open d shell can be several times too narrow."]}, "run_times": {"this_property": ["HSE06 single point with band energies (22 atoms, 18 k-points, bands at 10 k-points, spin-polarised): 77 s on 16 vCPUs (Intel Xeon).", "r²SCAN single point with independent-particle optics (22 atoms, 96 k-points, 209 bands, k·p interpolation between the k-points, spin-polarised): 2.5 min on 16 vCPUs (Intel Xeon).", "r²SCAN single point with independent-particle optics (22 atoms, 96 k-points, 1 k-point for the optics, 28 empty bands, spin-polarised): 36 s on 16 vCPUs (Intel Xeon).", "Together these used 69 vCPU-minutes."]}}